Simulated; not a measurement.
{"material": "ErPt₂ on SiGe(001)", "family": "metallic compounds on silicon and germanium", "design": {"semiconductor": "SiGe", "face": "(001)", "contact": "ErPt2"}, "name": "ErPt₂ on SiGe(001)", "semiconductor": "SiGe", "semiconductor_face": "(001)", "contact": "ErPt2", "contact_structure": "relaxed from COD 1524291", "contact_space_group": "Fd-3m", "spin": "none, so any magnetic order is left out", "terminating_element": null, "segregated_element": null, "method": "Periodic cells of alternating semiconductor and contact, each with two interfaces and its own orientation of the contact, which takes the strain. The learned potential PET-MAD chose each cell's endings and arrangement. Our DFT code then relaxed all but the semiconductor's middle in r²SCAN (PAW, 480 eV). A barrier joins r²SCAN's Fermi level to the bulk's HSE06 band edges through the electrostatic potential in that middle, with spin–orbit coupling in the valence edge. It and the interface energy are means of the cell's two interfaces. The interface energy is against the bulk semiconductor and the strained contact, whose strain energy is the learned potential's, at the chemical potentials given, which are in the middle of any range that is left free, and against the pure element for any added atoms. That with no reservoir has each cell at the potentials that favour it least, of those that the two crystals allow. A relaxation has settled once its forces are under 0.12 eV/Å and the next step promises under 0.03 eV, or once they are under 0.35 eV/Å and two steps have gained under 0.03 eV.", "check_against_measurements": {"summary": "This method failed its comparison with measurements on such contacts. Against published barriers of 12 compound contacts on Si and Ge, half of them sputtered nitrides and most with one reading, it was 0.30 eV off (root mean square). The difference between two contacts was 0.36 eV off, which is worse than the 0.26 eV of predicting none, and had the right sign in only 7 of 18 pairs that differ by 0.2 eV or more. Three of the nitrides, including the worst miss, had an amorphous layer at the interface, which the calculation lacks, but it fails without them too. SiGe and interface energies are unchecked. So these values are this method's, and aren't known to be a real contact's.", "properties": {}}, "known_limit": "Where our DFT code holds a lanthanide's 4f shell in the core, it uses pslibrary's PAW files with an added f projector. That projector was set by agreement with VASP, so a repeat in VASP isn't wholly independent.", "notes": ["the 4f electrons of Er are held in the core, as for a trivalent atom", "every interface is clean and at 0 K; the search lets the outer 3 to 4 Å of each crystal mix, which for a reactive metal can take up most or all of the contact, as that may be only 11 Å thick", "the search is short and can miss the lowest arrangement, and the barriers have no image lowering or band bending", "the k-mesh is shifted to leave out the zone's centre, so states at a band's very edge aren't sampled; a negative barrier means that the Fermi level lies in the band, and its size is rough", "VASP supplied the band edges' small steps from the k-mesh to the true extrema, and the spin–orbit shift", "the learned potential was given Y in place of Er", "SiGe is an ordered crystal, which stands for the alloy with equal parts"], "caution": "Some of these results are doubtful; see the notes after them.", "electron_barrier_eV": 0.54, "hole_barrier_eV": 0.49, "hse06_band_gap_eV": 1.03, "interface_energy_J_per_m2": 0.13, "interface_energy_with_no_reservoir_J_per_m2": 0.19, "values_are": "means over the cells", "cells_without_a_result": 0, "barrier_standard_error_eV": 0.16, "barrier_standard_error_is": "from these cells' scatter", "chemical_potentials_against_the_elements_eV": {"Si": 0.01, "Ge": 0.01, "Er": -1.82, "Pt": -0.91}, "cells": [{"contact_face": "(100)", "contact_strains_percent": [3.2, 3.2], "area_angstrom2": 61.5, "formula": "Er14Ge36Pt29Si41", "electron_barrier_eV": 0.38, "hole_barrier_eV": 0.65, "interface_energy_J_per_m2": -0.02, "rough_electron_barriers_at_the_semiconductors_upper_and_lower_faces_from_the_field_in_its_middle_eV": [0.51, 0.25], "k_mesh": [4, 4, 1], "largest_force_eV_per_angstrom": 0.102, "relaxation_settled": true, "thickest_mixed_layer_angstrom": 3.0, "contact_atoms": 43, "contact_atoms_over_3.6_angstrom_from_the_semiconductors": 17, "structure_from_the_learned_potential": {"lattice_angstrom": [[7.841, 0.0, 0.0], [0.0, 7.841, 0.0], [-0.779, -3.804, 39.779]], "species": ["Er", "Er", "Pt", "Pt", "Pt", "Pt", "Er", "Er", "Si", "Si", "Pt", "Si", "Pt", "Si", "Pt", "Pt", "Si", "Er", "Ge", "Ge", "Ge", "Ge", "Si", "Si", "Si", "Si", "Ge", "Ge", "Ge", "Ge", "Si", "Si", "Si", "Si", "Ge", "Ge", "Ge", "Ge", "Si", "Si", "Si", "Si", "Ge", "Ge", "Ge", "Ge", "Si", "Si", "Si", "Si", "Ge", "Ge", "Ge", "Ge", "Si", "Si", "Si", "Si", "Ge", "Ge", "Ge", "Ge", "Si", "Si", "Si", "Si", "Ge", "Ge", "Ge", "Ge", "Si", "Si", "Si", "Si", "Ge", "Ge", "Ge", "Ge", "Si", "Si", "Si", "Si", "Ge", "Ge", "Ge", "Si", "Er", "Ge", "Si", "Pt", "Pt", "Er", "Pt", "Si", "Pt", "Pt", "Si", "Er", "Pt", "Pt", "Pt", "Pt", "Er", "Er", "Pt", "Pt", "Pt", "Pt", "Er", "Er", "Pt", "Pt", "Pt", "Pt", "Er", "Er", "Pt", "Pt", "Pt", "Pt"], "cartesian_positions_angstrom": [[4.694, 7.119, -16.416], [0.59, 3.041, -16.364], [1.622, 5.866, -15.349], [5.758, 2.144, -15.471], [7.549, 0.108, -15.418], [3.672, 3.886, -15.055], [2.519, 1.107, -14.27], [6.604, 5.111, -14.201], [3.651, 5.999, -13.81], [1.583, 4.046, -13.709], [5.24, 7.845, -13.535], [5.324, 2.482, -13.154], [7.766, 2.427, -12.93], [7.657, 0.012, -13.069], [1.574, 6.356, -12.527], [3.701, 4.019, -12.236], [3.659, 7.682, -11.721], [1.164, 3.947, -10.794], [3.727, 2.016, -10.587], [7.654, 1.368, -10.512], [4.036, 5.744, -10.402], [0.205, 6.698, -10.401], [5.728, 1.905, -9.156], [6.054, 5.881, -9.138], [1.86, 1.868, -9.001], [2.1, 6.0, -8.911], [5.934, 3.889, -7.748], [5.856, 7.824, -7.691], [1.918, 3.926, -7.621], [2.007, 0.036, -7.482], [3.953, 3.923, -6.304], [3.986, 0.004, -6.197], [-0.03, 3.909, -6.24], [-0.043, 0.009, -6.246], [3.921, 5.881, -4.852], [3.921, 1.96, -4.852], [0.0, 5.881, -4.852], [0.0, 1.96, -4.852], [5.881, 1.96, -3.465], [5.881, 5.881, -3.465], [1.96, 1.96, -3.465], [1.96, 5.881, -3.465], [5.881, 3.921, -2.079], [5.881, 0.0, -2.079], [1.96, 3.921, -2.079], [1.96, 0.0, -2.079], [0.0, 0.0, -0.693], [0.0, 3.921, -0.693], [3.921, 0.0, -0.693], [3.921, 3.921, -0.693], [0.0, 1.96, 0.693], [0.0, 5.881, 0.693], [3.921, 1.96, 0.693], [3.921, 5.881, 0.693], [1.96, 5.881, 2.079], [1.96, 1.96, 2.079], [5.881, 5.881, 2.079], [5.881, 1.96, 2.079], [1.96, 0.0, 3.465], [1.96, 3.921, 3.465], [5.881, 0.0, 3.465], [5.881, 3.921, 3.465], [3.921, 3.921, 4.852], [3.921, 0.0, 4.852], [7.841, 3.921, 4.852], [7.841, 0.0, 4.852], [3.906, 5.884, 6.267], [3.911, 1.956, 6.252], [7.859, 5.887, 6.23], [7.843, 1.951, 6.225], [5.91, 5.893, 7.608], [5.896, 1.946, 7.615], [1.934, 1.965, 7.641], [1.932, 5.864, 7.683], [5.947, 3.923, 8.942], [5.947, 7.834, 9.035], [1.926, 0.016, 9.056], [1.881, 3.888, 9.076], [3.977, 3.886, 10.236], [3.959, 7.803, 10.368], [7.751, 3.872, 10.532], [7.829, 0.028, 10.566], [4.192, 2.058, 11.73], [3.952, 5.701, 11.74], [7.613, 5.847, 11.963], [7.568, 1.969, 11.998], [2.263, 0.046, 12.695], [1.945, 2.782, 12.98], [1.804, 5.173, 13.158], [5.658, 6.642, 13.218], [5.812, 1.696, 13.624], [4.676, 4.366, 14.667], [3.193, 1.835, 15.056], [4.512, 7.725, 14.982], [2.473, 6.405, 15.127], [1.323, 3.934, 15.19], [7.225, 2.606, 15.187], [7.539, 7.104, 15.748], [6.74, 4.294, 16.768], [4.932, 6.43, 16.948], [0.61, 1.92, 17.038], [2.702, 0.178, 17.229], [5.2, 1.723, 17.366], [1.985, 5.024, 17.831], [0.875, 0.227, 19.102], [4.776, 4.309, 18.707], [2.645, 2.325, 18.932], [6.91, 6.058, 18.798], [3.894, 7.213, 19.751], [7.619, 2.998, 19.609], [4.859, 2.229, 20.528], [0.848, 6.026, 20.794], [6.643, 0.095, 20.778], [2.979, 4.306, 20.731], [5.874, 5.106, 21.447], [1.883, 1.256, 21.722], [4.696, 0.478, 22.646], [1.052, 4.132, 22.667], [6.825, 2.246, 22.434], [2.842, 6.252, 22.593]]}, "structure_relaxed_in_r2scan": {"lattice_angstrom": [[7.841, 0.0, 0.0], [0.0, 7.841, 0.0], [-0.814, -3.816, 39.658]], "species": ["Er", "Er", "Pt", "Pt", "Pt", "Pt", "Er", "Er", "Si", "Si", "Pt", "Si", "Pt", "Si", "Pt", "Pt", "Si", "Er", "Ge", "Ge", "Ge", "Ge", "Si", "Si", "Si", "Si", "Ge", "Ge", "Ge", "Ge", "Si", "Si", "Si", "Si", "Ge", "Ge", "Ge", "Ge", "Si", "Si", "Si", "Si", "Ge", "Ge", "Ge", "Ge", "Si", "Si", "Si", "Si", "Ge", "Ge", "Ge", "Ge", "Si", "Si", "Si", "Si", "Ge", "Ge", "Ge", "Ge", "Si", "Si", "Si", "Si", "Ge", "Ge", "Ge", "Ge", "Si", "Si", "Si", "Si", "Ge", "Ge", "Ge", "Ge", "Si", "Si", "Si", "Si", "Ge", "Ge", "Ge", "Si", "Er", "Ge", "Si", "Pt", "Pt", "Er", "Pt", "Si", "Pt", "Pt", "Si", "Er", "Pt", "Pt", "Pt", "Pt", "Er", "Er", "Pt", "Pt", "Pt", "Pt", "Er", "Er", "Pt", "Pt", "Pt", "Pt", "Er", "Er", "Pt", "Pt", "Pt", "Pt"], "cartesian_positions_angstrom": [[4.72, 7.109, -16.412], [0.618, 3.047, -16.362], [1.665, 5.832, -15.336], [5.864, 2.144, -15.482], [7.588, 0.124, -15.4], [3.718, 3.872, -15.001], [2.524, 1.062, -14.319], [6.634, 5.102, -14.242], [3.654, 5.961, -13.8], [1.609, 4.042, -13.698], [5.184, 7.811, -13.563], [5.277, 2.465, -13.218], [7.772, 2.433, -12.939], [7.619, -0.004, -13.086], [1.548, 6.354, -12.534], [3.708, 4.006, -12.206], [3.602, 7.694, -11.721], [1.197, 3.98, -10.827], [3.727, 2.011, -10.601], [7.668, 1.392, -10.526], [4.002, 5.77, -10.419], [0.194, 6.707, -10.4], [5.722, 1.9, -9.154], [6.017, 5.891, -9.139], [1.867, 1.881, -9.018], [2.095, 5.987, -8.904], [5.932, 3.893, -7.754], [5.849, 7.827, -7.686], [1.905, 3.92, -7.63], [1.988, 0.04, -7.498], [3.952, 3.92, -6.308], [3.97, 0.006, -6.198], [-0.034, 3.908, -6.24], [-0.048, 0.008, -6.24], [3.921, 5.881, -4.852], [3.921, 1.96, -4.852], [0.0, 5.881, -4.852], [0.0, 1.96, -4.852], [5.881, 1.96, -3.465], [5.881, 5.881, -3.465], [1.96, 1.96, -3.465], [1.96, 5.881, -3.465], [5.881, 3.921, -2.079], [5.881, 0.0, -2.079], [1.96, 3.921, -2.079], [1.96, 0.0, -2.079], [0.0, 0.0, -0.693], [0.0, 3.921, -0.693], [3.921, 0.0, -0.693], [3.921, 3.921, -0.693], [0.0, 1.96, 0.693], [0.0, 5.881, 0.693], [3.921, 1.96, 0.693], [3.921, 5.881, 0.693], [1.96, 5.881, 2.079], [1.96, 1.96, 2.079], [5.881, 5.881, 2.079], [5.881, 1.96, 2.079], [1.96, 0.0, 3.465], [1.96, 3.921, 3.465], [5.881, 0.0, 3.465], [5.881, 3.921, 3.465], [3.921, 3.921, 4.852], [3.921, 0.0, 4.852], [7.841, 3.921, 4.852], [7.841, 0.0, 4.852], [3.894, 5.886, 6.274], [3.905, 1.956, 6.26], [7.85, 5.888, 6.235], [7.835, 1.949, 6.235], [5.897, 5.897, 7.617], [5.885, 1.946, 7.632], [1.928, 1.967, 7.654], [1.919, 5.862, 7.695], [5.929, 3.93, 8.958], [5.918, 7.833, 9.068], [1.899, 0.017, 9.066], [1.866, 3.889, 9.1], [3.96, 3.882, 10.266], [3.908, 7.802, 10.39], [7.731, 3.899, 10.55], [7.814, 0.043, 10.586], [4.19, 2.038, 11.761], [3.904, 5.706, 11.777], [7.6, 5.874, 11.994], [7.572, 1.999, 12.018], [2.257, 0.041, 12.775], [1.954, 2.796, 12.939], [1.8, 5.175, 13.147], [5.635, 6.611, 13.268], [5.841, 1.727, 13.628], [4.746, 4.378, 14.699], [3.282, 1.89, 15.009], [4.511, 7.726, 15.008], [2.467, 6.39, 15.153], [1.353, 3.926, 15.194], [7.251, 2.591, 15.196], [7.548, 7.071, 15.792], [6.764, 4.273, 16.766], [4.963, 6.431, 16.97], [0.621, 1.918, 17.052], [2.748, 0.212, 17.203], [5.196, 1.743, 17.36], [2.008, 5.028, 17.803], [0.919, 0.238, 19.105], [4.793, 4.314, 18.662], [2.662, 2.347, 18.892], [6.985, 6.021, 18.779], [3.893, 7.219, 19.693], [7.638, 2.985, 19.558], [4.866, 2.247, 20.484], [0.866, 6.063, 20.805], [6.619, 0.08, 20.714], [2.987, 4.34, 20.672], [5.879, 5.093, 21.345], [1.907, 1.246, 21.66], [4.698, 0.492, 22.588], [1.082, 4.109, 22.588], [6.848, 2.26, 22.326], [2.888, 6.236, 22.552]]}}, {"contact_face": "(111)", "contact_strains_percent": [3.2, -0.7], "area_angstrom2": 76.9, "formula": "Er20Ge45Pt40Si50", "electron_barrier_eV": 0.71, "hole_barrier_eV": 0.33, "interface_energy_J_per_m2": 0.27, "k_mesh": [6, 2, 1], "largest_force_eV_per_angstrom": 0.11, "relaxation_settled": true, "thickest_mixed_layer_angstrom": 2.2, "contact_atoms": 60, "contact_atoms_over_3.6_angstrom_from_the_semiconductors": 32, "structure_from_the_learned_potential": {"lattice_angstrom": [[3.921, 3.921, 0.0], [-11.762, 7.841, 0.0], [-0.192, -1.563, 40.67]], "species": ["Er", "Er", "Er", "Pt", "Pt", "Pt", "Er", "Er", "Er", "Pt", "Pt", "Pt", "Si", "Si", "Ge", "Si", "Si", "Ge", "Si", "Er", "Pt", "Pt", "Ge", "Ge", "Ge", "Si", "Si", "Si", "Si", "Si", "Ge", "Ge", "Ge", "Ge", "Ge", "Si", "Si", "Si", "Si", "Si", "Ge", "Ge", "Ge", "Ge", "Ge", "Si", "Si", "Si", "Si", "Si", "Ge", "Ge", "Ge", "Ge", "Ge", "Si", "Si", "Si", "Si", "Si", "Ge", "Ge", "Ge", "Ge", "Ge", "Si", "Si", "Si", "Si", "Si", "Ge", "Ge", "Ge", "Ge", "Ge", "Si", "Si", "Si", "Si", "Si", "Ge", "Ge", "Ge", "Ge", "Ge", "Si", "Si", "Si", "Si", "Si", "Ge", "Ge", "Ge", "Ge", "Ge", "Si", "Si", "Si", "Si", "Si", "Ge", "Ge", "Ge", "Ge", "Ge", "Si", "Si", "Si", "Pt", "Si", "Er", "Pt", "Pt", "Pt", "Pt", "Pt", "Si", "Pt", "Pt", "Er", "Er", "Er", "Pt", "Pt", "Pt", "Er", "Er", "Er", "Pt", "Pt", "Pt", "Pt", "Pt", "Pt", "Pt", "Pt", "Pt", "Er", "Er", "Er", "Pt", "Pt", "Pt", "Er", "Er", "Er", "Pt", "Pt", "Pt", "Pt", "Pt", "Pt", "Pt", "Pt", "Pt"], "cartesian_positions_angstrom": [[1.002, 2.087, -15.463], [-4.471, 3.279, -15.547], [-5.723, 8.398, -15.365], [-3.558, 6.22, -14.887], [1.768, 5.154, -14.626], [-8.709, 7.603, -14.362], [-1.374, 4.114, -14.429], [-7.758, 10.952, -14.146], [-6.731, 5.394, -14.013], [-4.718, 7.218, -12.541], [0.02, 1.999, -12.716], [-3.917, 2.448, -12.649], [-3.997, 4.839, -12.919], [-9.479, 9.034, -12.664], [-5.641, 9.656, -12.495], [1.133, 4.172, -12.543], [-2.328, 6.552, -12.85], [-7.251, 7.366, -11.805], [3.147, 4.028, -11.292], [-1.861, 4.064, -11.012], [-7.832, 9.672, -10.95], [-3.98, 9.198, -10.6], [-4.141, 6.698, -10.117], [0.111, 5.895, -10.202], [0.09, 2.049, -10.161], [-5.953, 9.705, -9.294], [-6.192, 5.848, -9.055], [-9.503, 9.738, -9.188], [-2.007, 6.059, -8.95], [-1.893, 1.952, -8.82], [-9.752, 7.753, -7.785], [-6.0, 7.863, -7.694], [2.047, 3.8, -7.617], [-5.881, 4.031, -7.526], [-1.967, 4.013, -7.572], [0.094, -0.006, -6.276], [-4.012, 7.841, -6.271], [-7.895, 7.831, -6.258], [0.051, 3.92, -6.251], [-3.921, 3.937, -6.195], [0.0, 1.96, -4.852], [-7.841, 5.881, -4.852], [-7.841, 9.802, -4.852], [0.0, 5.881, -4.852], [-3.921, 5.881, -4.852], [-5.881, 9.802, -3.465], [-1.96, 5.881, -3.465], [-5.881, 5.881, -3.465], [1.96, 1.96, -3.465], [-1.96, 1.96, -3.465], [-9.802, 7.841, -2.079], [-5.881, 3.921, -2.079], [-5.881, 7.841, -2.079], [1.96, 3.921, -2.079], [-1.96, 3.921, -2.079], [-3.921, 7.841, -0.693], [0.0, 3.921, -0.693], [-3.921, 3.921, -0.693], [-7.841, 7.841, -0.693], [0.0, 0.0, -0.693], [-7.841, 5.881, 0.693], [0.0, 5.881, 0.693], [-3.921, 5.881, 0.693], [-7.841, 9.802, 0.693], [0.0, 1.96, 0.693], [-1.96, 5.881, 2.079], [1.96, 1.96, 2.079], [-1.96, 1.96, 2.079], [-5.881, 5.881, 2.079], [-5.881, 9.802, 2.079], [-5.881, 3.921, 3.465], [1.96, 3.921, 3.465], [-1.96, 3.921, 3.465], [-5.881, 7.841, 3.465], [-9.802, 7.841, 3.465], [0.0, 3.921, 4.852], [-7.841, 7.841, 4.852], [0.0, 0.0, 4.852], [-3.921, 3.921, 4.852], [-3.921, 7.841, 4.852], [0.012, 5.88, 6.238], [-7.865, 9.802, 6.252], [-0.004, 1.95, 6.25], [-3.901, 5.877, 6.243], [-7.849, 5.888, 6.234], [-5.88, 5.869, 7.604], [-5.896, 9.827, 7.624], [-1.93, 5.886, 7.64], [-1.962, 1.933, 7.646], [-9.826, 9.786, 7.671], [-5.851, 7.847, 8.954], [-1.917, 3.901, 9.009], [-5.856, 3.936, 9.022], [1.914, 3.9, 9.075], [-9.838, 7.828, 9.083], [-7.782, 7.801, 10.357], [-3.862, 3.992, 10.371], [-3.92, 7.831, 10.388], [3.847, 3.914, 10.493], [-0.034, 3.931, 10.516], [-0.159, 6.001, 11.766], [-7.69, 5.871, 11.759], [-7.783, 9.696, 11.798], [-3.823, 5.925, 11.84], [-0.055, 1.962, 11.958], [-5.706, 9.803, 13.108], [-5.746, 5.161, 13.153], [-9.705, 9.125, 13.218], [-1.968, 6.681, 13.294], [-2.314, 2.145, 13.354], [3.345, 3.887, 14.11], [-7.089, 6.439, 14.672], [-9.686, 7.343, 14.93], [-3.526, 3.435, 14.968], [-4.309, 6.048, 15.01], [-5.303, 8.541, 15.023], [-1.962, 5.191, 15.092], [0.764, 4.682, 15.134], [1.372, 2.092, 15.325], [-2.512, 8.003, 16.122], [-7.822, 9.107, 16.45], [-1.305, 2.616, 16.586], [-0.772, 5.756, 17.093], [-11.163, 8.051, 17.116], [-5.893, 6.918, 17.096], [-8.777, 6.088, 17.669], [-3.599, 4.96, 17.725], [1.656, 3.52, 17.817], [-9.562, 8.677, 19.38], [-4.316, 7.499, 19.212], [-2.994, 2.278, 19.265], [-7.618, 10.66, 19.457], [-6.217, 5.476, 19.377], [-0.981, 4.18, 19.304], [-0.386, 1.536, 19.252], [-6.952, 8.07, 19.3], [-1.719, 6.793, 19.41], [1.586, 3.446, 21.043], [-8.912, 6.09, 21.016], [-3.656, 4.818, 20.969], [-8.005, 9.058, 21.625], [-3.028, 7.912, 21.525], [-1.398, 2.622, 21.468], [-11.092, 8.271, 22.006], [-5.89, 6.979, 22.014], [-0.616, 5.705, 21.917], [-6.463, 9.64, 23.833], [-5.245, 4.299, 23.556], [0.044, 3.066, 23.733], [-8.386, 7.619, 23.915], [-3.322, 6.31, 23.67], [1.993, 5.007, 23.64], [-9.088, 10.257, 23.803], [-3.9, 8.897, 23.942], [-2.602, 3.701, 23.577]]}, "structure_relaxed_in_r2scan": {"lattice_angstrom": [[3.921, 3.921, 0.0], [-11.762, 7.841, 0.0], [-0.173, -1.575, 40.362]], "species": ["Er", "Er", "Er", "Pt", "Pt", "Pt", "Er", "Er", "Er", "Pt", "Pt", "Pt", "Si", "Si", "Ge", "Si", "Si", "Ge", "Si", "Er", "Pt", "Pt", "Ge", "Ge", "Ge", "Si", "Si", "Si", "Si", "Si", "Ge", "Ge", "Ge", "Ge", "Ge", "Si", "Si", "Si", "Si", "Si", "Ge", "Ge", "Ge", "Ge", "Ge", "Si", "Si", "Si", "Si", "Si", "Ge", "Ge", "Ge", "Ge", "Ge", "Si", "Si", "Si", "Si", "Si", "Ge", "Ge", "Ge", "Ge", "Ge", "Si", "Si", "Si", "Si", "Si", "Ge", "Ge", "Ge", "Ge", "Ge", "Si", "Si", "Si", "Si", "Si", "Ge", "Ge", "Ge", "Ge", "Ge", "Si", "Si", "Si", "Si", "Si", "Ge", "Ge", "Ge", "Ge", "Ge", "Si", "Si", "Si", "Si", "Si", "Ge", "Ge", "Ge", "Ge", "Ge", "Si", "Si", "Si", "Pt", "Si", "Er", "Pt", "Pt", "Pt", "Pt", "Pt", "Si", "Pt", "Pt", "Er", "Er", "Er", "Pt", "Pt", "Pt", "Er", "Er", "Er", "Pt", "Pt", "Pt", "Pt", "Pt", "Pt", "Pt", "Pt", "Pt", "Er", "Er", "Er", "Pt", "Pt", "Pt", "Er", "Er", "Er", "Pt", "Pt", "Pt", "Pt", "Pt", "Pt", "Pt", "Pt", "Pt"], "cartesian_positions_angstrom": [[1.012, 2.162, -15.341], [-4.554, 3.25, -15.406], [-5.796, 8.372, -15.266], [-3.659, 6.147, -14.753], [1.711, 5.211, -14.499], [-8.724, 7.694, -14.222], [-1.465, 4.118, -14.325], [-7.736, 11.03, -14.128], [-6.831, 5.389, -14.015], [-4.925, 7.287, -12.562], [-0.08, 2.036, -12.644], [-4.099, 2.412, -12.539], [-4.187, 4.821, -12.801], [-9.508, 9.261, -12.636], [-5.689, 9.723, -12.452], [1.024, 4.191, -12.488], [-2.508, 6.552, -12.683], [-7.387, 7.452, -11.789], [3.054, 4.088, -11.31], [-2.078, 4.032, -10.97], [-7.848, 9.798, -10.873], [-3.975, 9.23, -10.573], [-4.033, 6.711, -10.161], [0.105, 5.588, -10.138], [0.07, 2.313, -10.127], [-5.958, 9.728, -9.274], [-6.109, 5.847, -9.106], [-9.537, 9.783, -9.153], [-1.988, 5.994, -8.889], [-1.886, 1.926, -8.781], [-9.758, 7.77, -7.781], [-5.971, 7.854, -7.71], [2.05, 3.785, -7.563], [-5.876, 4.04, -7.55], [-2.007, 3.975, -7.532], [0.099, -0.002, -6.25], [-3.994, 7.841, -6.272], [-7.877, 7.837, -6.264], [0.034, 3.915, -6.24], [-3.949, 3.928, -6.176], [0.0, 1.96, -4.852], [-7.841, 5.881, -4.852], [-7.841, 9.802, -4.852], [0.0, 5.881, -4.852], [-3.921, 5.881, -4.852], [-5.881, 9.802, -3.465], [-1.96, 5.881, -3.465], [-5.881, 5.881, -3.465], [1.96, 1.96, -3.465], [-1.96, 1.96, -3.465], [-9.802, 7.841, -2.079], [-5.881, 3.921, -2.079], [-5.881, 7.841, -2.079], [1.96, 3.921, -2.079], [-1.96, 3.921, -2.079], [-3.921, 7.841, -0.693], [0.0, 3.921, -0.693], [-3.921, 3.921, -0.693], [-7.841, 7.841, -0.693], [0.0, 0.0, -0.693], [-7.841, 5.881, 0.693], [0.0, 5.881, 0.693], [-3.921, 5.881, 0.693], [-7.841, 9.802, 0.693], [0.0, 1.96, 0.693], [-1.96, 5.881, 2.079], [1.96, 1.96, 2.079], [-1.96, 1.96, 2.079], [-5.881, 5.881, 2.079], [-5.881, 9.802, 2.079], [-5.881, 3.921, 3.465], [1.96, 3.921, 3.465], [-1.96, 3.921, 3.465], [-5.881, 7.841, 3.465], [-9.802, 7.841, 3.465], [0.0, 3.921, 4.852], [-7.841, 7.841, 4.852], [0.0, 0.0, 4.852], [-3.921, 3.921, 4.852], [-3.921, 7.841, 4.852], [0.015, 5.881, 6.229], [-7.854, 9.803, 6.25], [0.006, 1.95, 6.245], [-3.901, 5.878, 6.24], [-7.845, 5.892, 6.235], [-5.874, 5.883, 7.602], [-5.888, 9.826, 7.626], [-1.924, 5.889, 7.622], [-1.955, 1.932, 7.627], [-9.812, 9.787, 7.66], [-5.84, 7.855, 8.968], [-1.916, 3.902, 8.975], [-5.862, 3.942, 9.0], [1.926, 3.903, 9.056], [-9.818, 7.835, 9.077], [-7.778, 7.8, 10.361], [-3.86, 3.981, 10.327], [-3.903, 7.827, 10.389], [3.86, 3.921, 10.475], [-0.033, 3.917, 10.473], [-0.137, 5.985, 11.71], [-7.68, 5.873, 11.776], [-7.798, 9.71, 11.788], [-3.78, 5.895, 11.807], [-0.054, 1.971, 11.949], [-5.722, 9.85, 13.086], [-5.66, 5.077, 13.179], [-9.708, 9.171, 13.209], [-1.93, 6.624, 13.266], [-2.313, 2.192, 13.332], [3.357, 3.897, 14.1], [-7.108, 6.357, 14.522], [-9.68, 7.395, 14.886], [-3.593, 3.47, 14.956], [-4.32, 6.1, 15.016], [-5.387, 8.575, 15.023], [-2.034, 5.211, 15.1], [0.844, 4.732, 15.087], [1.372, 2.153, 15.317], [-2.58, 8.021, 16.158], [-7.856, 9.134, 16.466], [-1.325, 2.651, 16.576], [-0.784, 5.736, 17.013], [-11.191, 8.053, 17.022], [-6.016, 6.878, 16.982], [-8.84, 6.136, 17.637], [-3.623, 4.971, 17.675], [1.651, 3.561, 17.761], [-9.62, 8.601, 19.345], [-4.354, 7.511, 19.018], [-3.017, 2.335, 19.175], [-7.73, 10.639, 19.335], [-6.253, 5.478, 19.319], [-0.953, 4.191, 19.198], [-0.418, 1.526, 19.132], [-6.987, 8.06, 19.2], [-1.755, 6.789, 19.319], [1.521, 3.431, 20.934], [-8.985, 6.094, 20.954], [-3.666, 4.828, 20.852], [-7.975, 9.072, 21.506], [-3.163, 7.859, 21.39], [-1.36, 2.646, 21.337], [-11.184, 8.273, 21.868], [-5.925, 6.948, 21.855], [-0.643, 5.719, 21.788], [-6.476, 9.684, 23.705], [-5.264, 4.293, 23.332], [0.003, 3.011, 23.624], [-8.393, 7.648, 23.754], [-3.384, 6.336, 23.597], [1.862, 5.024, 23.456], [-9.11, 10.301, 23.624], [-3.914, 8.936, 23.805], [-2.611, 3.756, 23.386]]}}], "notes_on_the_results": {"notes": ["in all of its cells the two crystals have mixed, so the interface isn't abrupt: the barrier there is that of the mixed layer found, and not of the contact's own crystal and face, and the interface energy includes the heat of that reaction, as far as this thin cell and short search let it go", "the search could add or remove atoms at the chemical potentials given, as if from a reservoir, and the interface energy includes what that gained; had the two crystals been their only source, with pure elements left over, the same cells would give 0.19 J/m², or less if those elements reacted in turn"]}, "run_times": ["structure search with the learned potential PET-MAD, 3 runs (89 to 155 atoms): 380 to 456 s each on 16 vCPUs (Intel Xeon).", "r²SCAN relaxation in our DFT code, 2 runs (120 to 155 atoms): 98 to 1,169 s each on 16 vCPUs (Intel Xeon).", "r²SCAN single point in our DFT code (120 atoms): 1,210 s on 16 vCPUs (Intel Xeon).", "r²SCAN single point in our DFT code (155 atoms): 440 s on 16 vCPUs (Intel Xeon)."]}